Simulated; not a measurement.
{"formula": "AgInTeSe", "space_group": "R3m", "property": "surface energy and work function", "of": {"face": "(1 1 -2 0)", "termination": "AgInTeSe, with AgInTeSe at 2.23 Å beneath it as cut"}, "method": {"name": "r²SCAN+rVV10 on a slab", "program": "dft", "known_error": "In our r²SCAN tests, work functions were 0.2 eV too low on average and up to 0.7 (37 faces of 16 crystals), and five elements' mean surface energies within 21% of measurement; compounds' are untested."}, "notes": ["The surface stress is rough: in our test on one face of a metal, it went from 0.8 to 1.9 N/m with the mesh and the thickness.", "The cut breaks 3.6 Ag–Te (2.68 Å) and 3.6 In–Se (2.75 Å) bonds per nm², for the two new faces together.", "The slab is bare and stoichiometric. A learned potential (PET-OMat) chose its cut and starting positions, from which r²SCAN+rVV10 relaxed it. A reconstruction may have been missed, and no other thickness was tried.", "The values leave out spin–orbit coupling.", "The remaining notes are on the crystal's structure and ground state.", "r²SCAN+rVV10 puts Cu's and Ag's filled d levels too high, so such a compound's gap is typically 0.6 to 1.1 eV too narrow, and can close."], "caution": "Some of these results are doubtful; see the notes after them.", "values": {"surface_energy_J_per_m2": 0.23, "work_function_eV": 4.86, "tensile_surface_stress_averaged_over_directions_N_per_m": 0.8, "outer_atoms_move_out_from_slab_middle_A": {"Se": -0.47, "In": -0.82, "Te": 0.77, "Ag": -0.68}}, "structure": {"cell": {"a": 4.46, "c": 21.423}, "sites": [["Ag", "3a", 0, 0, 0], ["In", "3a", 0, 0, 0.4951], ["Te", "3a", 0, 0, 0.3678], ["Se", "3a", 0, 0, 0.8734]], "relaxed_in": "r²SCAN+rVV10", "starting_structure": "a calculated one from the Alexandria database", "slab": {"atoms": 28, "thickness_A": 15.6, "surface_cell": {"a": 7.59, "b": 7.72, "gamma": 109.8}}}, "ground_state": {"method": "r²SCAN+rVV10", "program": "dft", "energy_above_hull_meV_per_atom": 105, "magnetic_order": "none"}, "notes_on_the_results": {"notes": ["The atoms of so soft a crystal can stay where the learned potential left them, with forces under the limit, so the outer atoms' moves are unsure.", "The remaining notes are on the crystal's structure and ground state.", "Another structure of this formula, one from the Materials Project in space group I2_12_12_1, lies 93 meV per atom below the crystal.", "Spin–orbit coupling takes the ground state's density of states at the Fermi level from 0.23 to 0.17 per eV per atom."]}, "run_times": {"this_property": ["The learned potential PET-OMat, first guess at the structure, which DFT may not use (4 atoms): 12 s on 4 vCPUs (AMD EPYC).", "The learned potential PET-OMat, screening and relaxations of candidate slabs, 3 runs (at most 112 atoms): from 36 s (1 face) to 4.5 min (12 faces) on 16 vCPUs (AMD EPYC), summing to 6.0 min.", "r²SCAN+rVV10 relaxation in a fixed cell, 5 runs (cell with vacuum): from 11 s (8 atoms, 81 k-points, 5 steps) to 4.6 min (32 atoms, 25 k-points, 7 steps) on 16 vCPUs (Intel Xeon), summing to 14 min.", "r²SCAN+rVV10 single point, 4 runs: from 30 s (8 atoms, 169 k-points, cell with vacuum) to 2.8 min (4 atoms, 1,872 k-points) on 4 vCPUs (Intel Xeon), summing to 7.2 min.", "r²SCAN+rVV10 single point, 5 runs: from 78 s (8 atoms, 1,008 k-points) to 4.5 min (32 atoms, 56 k-points, cell with vacuum) on 16 vCPUs (Intel Xeon), summing to 13 min.", "Together these used 9.1 vCPU-hours.", "These runs were for 5 cuts of its faces together."]}}